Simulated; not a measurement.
{"formula": "Ba3Cr2PuO9", "space_group": "P-3m1", "property": "relaxed structure and formation energy", "method": {"name": "r²SCAN+U (U = 1 eV on Cr and 1 eV on Pu)", "program": "dft", "known_error": "On 18 oxides and halides of Np and Pu in our tests, each left out of the fit of its elements' energies, it missed measured formation enthalpies by 0.04 eV per atom on average, but, partly against estimated enthalpies, it put some halides 0.05 to 0.27 too low."}, "notes": ["A learned potential took the relaxation's first steps, and DFT finished it. No distortion of lower symmetry was looked for, except any that an order of spins or orbitals brings, so the crystal may be unstable against one.", "The values with spin–orbit coupling rest on a further run, with no atom moved and the spins started along c. All the others leave it out.", "The hull is built from a list of measured and predicted phases of these elements, in the same method. Most of those were relaxed by a learned potential and then loosely by DFT, which in a few left the potential's cell as it was.", "The energies of the metals with a U, and of O₂, F₂ and Cl₂, each have a shift that is fitted to measured formation enthalpies.", "The density takes Pu's mass number as 244.", "A label such as Ba1 counts that element's sites, in the structure's order.", "The formation energy is relative to bcc Ba, Cr's fitted energy, Pu's fitted energy and O₂'s fitted energy.", "Our list of phases has no other structure of this formula, so none was compared.", "The moments on plutonium are the spins alone, without the orbital moment, which opposes the spin and is usually as large or larger. The real moments on plutonium, and their order, may be quite different, or they may vanish.", "Plutonium has no stable isotope, so this crystal is radioactive.", "Its gap is called direct or indirect in the zone of the magnetic cell, which is twice as large as the crystal's primitive cell and folds its bands.", "The formation energy isn't corrected for spin–orbit coupling.", "In our tests on oxides, the gap in r²SCAN with a U missed measured ones by 0.5 eV on average, and was about as often too wide as too narrow.", "With spin–orbit coupling a gap in r²SCAN+U is usually too narrow, so it needn't be nearer the real one than the gap without.", "r²SCAN+U can choose the wrong magnetic order, or give one to a crystal that really has none."], "caution": "Some of these results are doubtful; see the notes after them.", "structure": {"cell": {"a": 5.738, "c": 7.124}, "sites": [["Ba", "1a", 0, 0, 0], ["Ba", "2d", "1/3", "2/3", 0.3127], ["Cr", "2d", "1/3", "2/3", 0.8488], ["Pu", "1b", 0, 0, 0.5], ["O", "3e", 0.5, 0, 0], ["O", "6i", 0.1698, 0.8302, 0.6708]], "relaxed_in": "r²SCAN+U (U = 1 eV on Cr and 1 eV on Pu)", "before_relaxation": {"source": "a calculated one from the Alexandria database", "space_group": "P-3m1", "cell": {"a": 5.831, "c": 7.209}, "sites": [["Ba", "1a", 0, 0, 0], ["Ba", "2d", "1/3", "2/3", 0.3101], ["Cr", "2d", "1/3", "2/3", 0.845], ["Pu", "1b", 0, 0, 0.5], ["O", "3e", 0.5, 0, 0], ["O", "6i", 0.168, 0.832, 0.6685]]}}, "values": {"formation_energy_eV_per_atom": -2.842, "energy_above_hull_meV_per_atom": 62, "band_gap_eV": 0.68, "gap_is_direct": true, "least_direct_gap_eV": 0.68, "density_g_per_cm3": 7.39, "volume_Å3_per_atom": 13.54, "magnetic_order": "antiferromagnetic", "kind_of_order_is_decided_in_this_method": true, "net_moment_μB_per_formula_unit": 0.0, "band_gap_with_spin_orbit_eV": 0.58, "dimensions_of_bonding": 3, "is_polar": false, "nearest_neighbours_Å": {"Cr–O": 1.98, "Pu–O": 2.08, "Ba–O": 2.78}, "neighbours": {"Ba1": "12 O (6 at 2.87 and 6 at 2.89 Å) [BaO₁₂ cuboctahedron]", "Ba2": "12 O (3 at 2.78, 6 at 2.87 and 3 at 3.03 Å) [BaO₁₂ cuboctahedron]", "Cr": "6 O (3 at 1.98 and 3 at 2.06 Å) [CrO₆ octahedron, angles 86 to 93°]", "Pu": "6 O at 2.08 Å [PuO₆ octahedron]", "O1": "2 Cr at 1.98 Å (180° apart) and 4 Ba (2 at 2.78 and 2 at 2.87 Å)", "O2": "1 Cr at 2.06 Å, 1 Pu at 2.08 Å and 4 Ba (2 at 2.87, 1 at 2.89 and 1 at 3.03 Å)"}, "shortest_distances_of_other_pairs_Å": {"Ba–Cr": 3.3, "Ba–Pu": 3.56, "Cr–Cr": 3.95, "Ba–Ba": 3.99}, "lowest_mixture_of_other_formulas": [{"formula": "Ba2CrO4", "space_group": "Pnma", "share_of_atoms": 0.389, "formation_energy_eV_per_atom": -2.773, "structure_is_from": "the Materials Project"}, {"formula": "Ba5Cr5O14", "space_group": "P-3m1", "share_of_atoms": 0.267, "formation_energy_eV_per_atom": -2.68, "structure_is_from": "the Materials Project"}, {"formula": "PuO2", "space_group": "Fm-3m", "share_of_atoms": 0.2, "formation_energy_eV_per_atom": -3.613, "structure_is_from": "the Materials Project"}, {"formula": "Ba3Cr2O8", "space_group": "C2", "share_of_atoms": 0.144, "formation_energy_eV_per_atom": -2.686, "structure_is_from": "the Materials Project"}], "energy_above_that_mixture_meV_per_atom": 62}, "notes_on_the_results": {"notes": ["Through its 12 O, Ba1 shares faces with 6 Ba, 6 Cr and 2 Pu, and corners with 12 Ba. Through its 12 O, Ba2 shares faces with 6 Ba, 5 Cr and 3 Pu, and corners with 12 Ba. Through its 6 O, Cr shares faces with 8 Ba, and corners with 3 Cr (Cr–O–Cr 180°) and 3 Pu. Through its 6 O, Pu shares faces with 8 Ba, and corners with 6 Cr.", "Occupations of the d and f shells' natural orbitals, out of 1 for each spin, with U = 1 eV on Cr and 1 eV on Pu: Cr, majority 0.97 × 2, 0.95, 0.30 × 2 and minority 0.23 × 2, 0.12 × 3; Pu, majority 0.99 × 2, 0.48 × 2, 0.30, 0.28 × 2 and minority 0.25, 0.23 × 2, 0.14 × 2, 0.09, 0.01. These 5f orbitals are found without spin–orbit coupling, which would mix them, so the real states are combinations of them.", "The electrons with a U may settle in several states, and this is the lowest that a search found in this cell.", "Spin–orbit coupling changes the gap by at most a third, and on average narrows the direct gaps by under a third of the least one, so the bands are taken not to be inverted by it."]}, "run_times": {"relaxation_and_ground_state": ["The learned potential PET-OMat, first guess at the structure, which DFT may not use (15 atoms): 8 s on 4 vCPUs (AMD EPYC).", "r²SCAN+U single point, 9 runs: from 22 s (15 atoms, 100 k-points, spin-polarised, light settings) to 81 s (15 atoms, 4×4×4 k-mesh, spin-polarised) on 4 vCPUs (Intel Xeon), summing to 6.9 min.", "r²SCAN+U single point, 11 runs (spin-polarised): from 19 s (30 atoms, 50 k-points, light settings) to 65 s (30 atoms, 144 k-points) on 16 vCPUs, summing to 7.5 min.", "r²SCAN+U search for the lowest filling of the orbitals, 2 runs (spin-polarised, light settings): 38 s (30 atoms, 9 k-points) and 12 min (15 atoms, 18 k-points) on 4 vCPUs (Intel Xeon).", "r²SCAN+U relaxation, 4 runs (spin-polarised): from 87 s (15 atoms, 100 k-points, 7 steps) to 3.1 min (30 atoms, 50 k-points, 6 steps) on 16 vCPUs (Intel Xeon), summing to 9.5 min.", "r²SCAN+U single point with band energies, 3 runs (30 atoms, spin-polarised): from 32 s (36 k-points, bands at 8 k-points) to 71 s (144 k-points, bands at 57 k-points) on 16 vCPUs (Intel Xeon), summing to 2.8 min.", "r²SCAN+U+SOC single point with band energies, 2 runs (30 atoms, 36 k-points): 2.3 min (bands at 8 k-points) and 30 min (with a search for the band edges over many further k-points) on 16 vCPUs.", "Together these used 15 vCPU-hours."]}}